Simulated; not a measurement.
{"formula": "C13H10CuN2O4", "space_group": "P2_1", "property": "electric field gradients and quadrupole couplings", "method": {"name": "r²SCAN+rVV10", "program": "dft", "known_error": "In our tests on 74 crystals, none a known magnet or with a U, 83 quadrupole couplings lay typically 10% from the measured ones, but small ones can be far off, and in four salts with nearly degenerate d orbitals Fe's Mössbauer splittings were mostly 1.6 to 3 times too large."}, "notes": ["The gradients are for atoms at rest. Vzz is the tensor's principal value of largest size. A coupling is the size of eQVzz/h, for the isotope's tabulated quadrupole moment Q (Stone, IAEA, INDC(NDS)-0833, 2021). A site's number counts its element's sites in the structure's order.", "The gradients are those of the magnetic state, whose order, uneven filling of the orbitals or slight distortion can give a site a gradient or an asymmetry that the structure's symmetry forbids. Where it makes a site's atoms differ, the largest is given. An NQR line leaves out the hyperfine field of that order, which would split it.", "Our tests had no ²H, and no ¹⁴N in a molecule. Where water or a CH₃, NH₃ or NH₄ group turns, a measured coupling is an average, and can be far smaller.", "The remaining notes are on the crystal's structure and ground state.", "r²SCAN binds monovalent Cu in oxides too weakly against divalent Cu and the metal, by about 0.1 eV for each Cu atom in our test against measurement. So it makes Cu₂O unstable against CuO and Cu, though the real one is stable.", "Without a U, the gap in r²SCAN+rVV10 of a compound with moments on an open d shell can be several times too narrow.", "r²SCAN+rVV10 can choose the wrong magnetic order, or give one to a crystal that really has none."], "caution": "Some of these results are doubtful; see the notes after them.", "values": {"sites": {"N1": {"Vzz_1e21_V_per_m2": -9.36, "asymmetry": 0.33, "isotope": "14N", "quadrupole_coupling_size_MHz": 4.63, "highest_NQR_line_MHz": 3.85}, "N2": {"Vzz_1e21_V_per_m2": -7.66, "asymmetry": 0.25, "isotope": "14N", "quadrupole_coupling_size_MHz": 3.78, "highest_NQR_line_MHz": 3.07}, "H1": {"Vzz_1e21_V_per_m2": 2.68, "asymmetry": 0.06, "isotope": "2H", "quadrupole_coupling_size_MHz": 0.185, "highest_NQR_line_MHz": 0.141}, "H2": {"Vzz_1e21_V_per_m2": 2.86, "asymmetry": 0.08, "isotope": "2H", "quadrupole_coupling_size_MHz": 0.198, "highest_NQR_line_MHz": 0.152}, "H3": {"Vzz_1e21_V_per_m2": 2.83, "asymmetry": 0.1, "isotope": "2H", "quadrupole_coupling_size_MHz": 0.195, "highest_NQR_line_MHz": 0.152}, "H4": {"Vzz_1e21_V_per_m2": 2.72, "asymmetry": 0.07, "isotope": "2H", "quadrupole_coupling_size_MHz": 0.188, "highest_NQR_line_MHz": 0.145}, "H5": {"Vzz_1e21_V_per_m2": 2.53, "asymmetry": 0.11, "isotope": "2H", "quadrupole_coupling_size_MHz": 0.175, "highest_NQR_line_MHz": 0.136}, "H6": {"Vzz_1e21_V_per_m2": 2.93, "asymmetry": 0.07, "isotope": "2H", "quadrupole_coupling_size_MHz": 0.202, "highest_NQR_line_MHz": 0.155}, "H7": {"Vzz_1e21_V_per_m2": 2.81, "asymmetry": 0.08, "isotope": "2H", "quadrupole_coupling_size_MHz": 0.194, "highest_NQR_line_MHz": 0.15}, "H8": {"Vzz_1e21_V_per_m2": 2.9, "asymmetry": 0.06, "isotope": "2H", "quadrupole_coupling_size_MHz": 0.201, "highest_NQR_line_MHz": 0.154}, "H9": {"Vzz_1e21_V_per_m2": 2.93, "asymmetry": 0.06, "isotope": "2H", "quadrupole_coupling_size_MHz": 0.202, "highest_NQR_line_MHz": 0.155}, "H10": {"Vzz_1e21_V_per_m2": 2.88, "asymmetry": 0.06, "isotope": "2H", "quadrupole_coupling_size_MHz": 0.199, "highest_NQR_line_MHz": 0.152}, "Cu": {"Vzz_1e21_V_per_m2": -17.6, "asymmetry": 0.21, "Vzz_axis": "at 87° to its shortest bond (to O)", "isotope": "63Cu", "quadrupole_coupling_size_MHz": 93.7, "highest_NQR_line_MHz": 47.2}, "C1": {"Vzz_1e21_V_per_m2": 3.58, "asymmetry": 0.28}, "C2": {"Vzz_1e21_V_per_m2": 3.96, "asymmetry": 0.51}, "C3": {"Vzz_1e21_V_per_m2": 2.94, "asymmetry": 0.09}, "C4": {"Vzz_1e21_V_per_m2": 3.29, "asymmetry": 0.75}, "C5": {"Vzz_1e21_V_per_m2": 3.82, "asymmetry": 0.62}, "C6": {"Vzz_1e21_V_per_m2": -1.06, "asymmetry": 0.2}, "C7": {"Vzz_1e21_V_per_m2": 2.49, "asymmetry": 0.6}, "C8": {"Vzz_1e21_V_per_m2": 3.04, "asymmetry": 0.09}, "C9": {"Vzz_1e21_V_per_m2": 2.86, "asymmetry": 0.18}, "C10": {"Vzz_1e21_V_per_m2": 2.83, "asymmetry": 0.2}, "C11": {"Vzz_1e21_V_per_m2": 2.79, "asymmetry": 0.18}, "C12": {"Vzz_1e21_V_per_m2": 2.95, "asymmetry": 0.14}, "C13": {"Vzz_1e21_V_per_m2": 3.58, "asymmetry": 0.28}, "O1": {"Vzz_1e21_V_per_m2": -10.6, "asymmetry": 0.92, "isotope": "17O", "quadrupole_coupling_size_MHz": 6.55, "highest_NQR_line_MHz": 1.76}, "O2": {"Vzz_1e21_V_per_m2": 9.65, "asymmetry": 0.76, "isotope": "17O", "quadrupole_coupling_size_MHz": 5.98, "highest_NQR_line_MHz": 1.65}, "O3": {"Vzz_1e21_V_per_m2": 9.89, "asymmetry": 0.99, "isotope": "17O", "quadrupole_coupling_size_MHz": 6.12, "highest_NQR_line_MHz": 1.62}, "O4": {"Vzz_1e21_V_per_m2": 9.64, "asymmetry": 0.79, "isotope": "17O", "quadrupole_coupling_size_MHz": 5.97, "highest_NQR_line_MHz": 1.63}}}, "structure": {"cell": {"a": 6.635, "b": 6.072, "c": 14.333, "beta": 97.74}, "sites": [["N", "2a", 0.1088, 0, 0.1148], ["N", "2a", 0.1789, 0.1164, 0.2744], ["H", "2a", 0.0547, 0.2451, 0.0137], ["H", "2a", 0.1193, 0.552, 0.1289], ["H", "2a", 0.1656, 0.7951, 0.2305], ["H", "2a", 0.1908, 0.4511, 0.3018], ["H", "2a", 0.2754, 0.8665, 0.5785], ["H", "2a", 0.274, 0.3313, 0.7557], ["H", "2a", 0.354, 0.6469, 0.701], ["H", "2a", 0.3234, 0.257, 0.9267], ["H", "2a", 0.4082, 0.572, 0.8725], ["H", "2a", 0.386, 0.8773, 0.9859], ["Cu", "2a", 0.2319, 0.967, 0.4165], ["C", "2a", 0.0832, 0.1456, 0.5696], ["C", "2a", 0.0953, 0.2114, 0.0884], ["C", "2a", 0.1281, 0.3826, 0.1525], ["C", "2a", 0.1519, 0.9642, 0.2068], ["C", "2a", 0.1677, 0.3273, 0.2469], ["C", "2a", 0.2795, 0.0282, 0.6127], ["C", "2a", 0.3095, -0.0062, 0.7171], ["C", "2a", 0.3044, 0.1656, 0.7813], ["C", "2a", 0.3468, 0.7802, 0.7511], ["C", "2a", 0.3333, 0.1233, 0.8774], ["C", "2a", 0.3775, 0.7384, 0.8473], ["C", "2a", 0.3695, 0.9099, 0.9109], ["C", "2a", 0.449, 0.1565, 0.5731], ["O", "2a", 0.0178, 0.7474, 0.3764], ["O", "2a", 0.0393, 0.1367, 0.4811], ["O", "2a", 0.4314, 0.7695, 0.3708], ["O", "2a", 0.4541, 0.1444, 0.4855]], "relaxed_in": "r²SCAN+rVV10", "starting_structure": "a measured one from the Crystallography Open Database"}, "ground_state": {"method": "r²SCAN+rVV10", "program": "dft", "energy_above_hull_meV_per_atom": 238, "magnetic_order": "ferromagnetic", "kind_of_order_is_decided_in_this_method": false}, "notes_on_the_results": {"notes": ["By Löwdin's projections, Cu's d orbitals hold 9.28 electrons, and dxy + dx²−y² − (dxz + dyz)/2 − dz² is −0.62, with z along the axis of Vzz. These counts move charge from anions to cations, so they compare only between sites with like neighbours, and to about 0.03 electron. A positive imbalance makes Vzz more positive, but uneven p orbitals, which aren't counted, often outweigh it.", "Where the asymmetry is near 1, Vzz's sign and axis say little.", "The remaining notes are on the crystal's structure and ground state.", "The magnetic order is undecided, since the lowest states are too close to rank with confidence."]}, "run_times": {"this_property": ["r²SCAN+rVV10 single point with electric field gradients (60 atoms, 72 k-points, spin-polarised): 86 s on 16 vCPUs (AMD EPYC).", "r²SCAN+rVV10 single point (60 atoms, 72 k-points, spin-polarised): 2.8 min on 16 vCPUs (AMD EPYC).", "Together these used 67 vCPU-minutes."]}}